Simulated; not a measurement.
{"formula": "Yb2NiIrO6", "space_group": "C2/m", "property": "band gap", "method": {"name": "HSE06, without phonons or spin–orbit coupling", "program": "dft", "known_error": "In our tests on 44 magnetic insulators of 3d metals, HSE06 missed the measured gap, mostly an edge of absorption, by 0.7 eV on average, and was usually too wide."}, "notes": ["The least direct gap is taken within one spin.", "HSE06 with spin–orbit coupling isn't set up here for magnets.", "Spin–orbit coupling, which is left out, splits a partly filled f shell, and may change this gap markedly.", "An atomic sphere holds only a third to three quarters of a 4d or 5d ion's spin.", "Coordinates of k are in the reciprocal axes of the conventional cell.", "The remaining notes are on the crystal's structure and ground state.", "r²SCAN binds trivalent Yb too weakly, by about 0.6 eV for each Yb atom beyond its usual error, and divalent YbCl₂ by 0.4, in our tests against measurement. It also puts Yb's filled 4f levels too high, which narrows the gap of a compound of divalent Yb or closes it.", "The magnetic orders were compared without spin–orbit coupling, which is strong on Ir, and can change which is lowest.", "r²SCAN+U can choose the wrong magnetic order, or give one to a crystal that really has none."], "caution": "Some of these results are doubtful; see the notes after them.", "structure": {"cell": {"a": 9.554, "b": 5.327, "c": 5.467, "beta": 125.07}, "sites": [["Yb", "4i", 0.2484, 0, 0.7214], ["Ni", "2a", 0, 0, 0], ["Ir", "2d", 0, 0.5, 0.5], ["O", "4i", 0.2584, 0, 0.1379], ["O", "8j", 0.0729, 0.2519, 0.3237]], "relaxed_in": "r²SCAN+U (U = 2.4 eV on Ni)", "starting_structure": "a calculated one from the Alexandria database"}, "values": {"band_gap_eV": 0.59, "gap_type": "indirect", "valence_top_at": "zone-boundary point k = (1, 0, 0)", "conduction_bottom_at": "zone-boundary point k = (0, 0, 0.5)", "least_direct_gap_eV": 0.74, "least_direct_gap_at": "zone-boundary point k = (1, 0, 0)", "band_gap_with_spin_orbit_eV": null, "sizes_of_the_largest_moments_within_atomic_spheres_μB": {"Ni": 1.67, "Yb": 0.98, "Ir": 0.48}}, "ground_state": {"method": "r²SCAN+U", "program": "dft", "energy_above_hull_meV_per_atom": 117, "band_gap_eV": 0.0, "band_gap_with_spin_orbit_eV": 0.0, "magnetic_order": "ferrimagnetic"}, "notes_on_the_results": {"notes": ["Both edges belong to the minority spin.", "HSE06 can hold up moments and open a false gap in a compound of a 4d or 5d metal that is really a metal, as many ruthenates and molybdates are.", "The structure was relaxed as a metal's, since r²SCAN+U leaves it no gap.", "The remaining notes are on the crystal's structure and ground state.", "Another structure of this formula, one built by analogy with a form of Ca₂NiIrO₆, in space group P2_1/c, lies 73 meV per atom below the crystal.", "The crystal comes out as a metal with its U, which suits insulators: a U favours moments, and an order of charges or orbitals that would open a gap can be missed."]}, "run_times": {"this_property": ["HSE06 single point with band energies, 3 runs (10 atoms, 5×5×5 k-mesh, spin-polarised): from 7.2 min (bands at 5 k-points) to 22 min (bands at 14 k-points) on 16 vCPUs (Intel Xeon), summing to 38 min.", "PBEsol+U single point, 5 runs (10 atoms, 3×3×3 k-mesh, spin-polarised): 19 to 30 s each on 4 vCPUs (Intel Xeon), summing to 1.9 min.", "PBEsol+U search for the lowest filling of the orbitals (10 atoms, 3×3×3 k-mesh, spin-polarised, light settings): 68 s on 4 vCPUs (Intel Xeon).", "Together these used 10 vCPU-hours."]}}